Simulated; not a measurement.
{"formula": "KRuRhAs2", "space_group": "I-4m2", "property": "Mössbauer parameters", "of": {"nucleus": "99Ru"}, "method": {"name": "r²SCAN", "program": "dft", "known_error": "In our tests its isomer shifts missed 11 measured ones by 0.06 mm/s on average, of a range of 1.9."}, "notes": ["The parameters are for atoms at rest. Velocities are for the γ ray of 89.4 keV. The coupling is eQVzz, for the excited level's tabulated quadrupole moment Q of +231 mb (Stone, IAEA, INDC(NDS)-0833, 2021).", "The isomer shift is against Ru metal, from the density at the nucleus by a straight line that is fitted to the measured shifts of 11 sites. Four of those are complex ions, which we calculated in salts of our own choice. We haven't compared this nucleus's calculated couplings with measured ones."], "structure": {"cell": {"a": 4.037, "c": 13.329}, "sites": [["K", "2a", 0, 0, 0], ["Ru", "2c", 0, 0.5, 0.25], ["Rh", "2d", 0, 0.5, 0.75], ["As", "4e", 0, 0, 0.3495]], "relaxed_in": "r²SCAN", "starting_structure": "a calculated one from the Open Quantum Materials Database"}, "values": {"sites": {"Ru": {"isomer_shift_mm_per_s": -0.47, "quadrupole_coupling_mm_per_s": 0.17, "Vzz_1e21_V_per_m2": 2.2, "asymmetry": 0, "Vzz_axis": "along c"}}}, "ground_state": {"method": "r²SCAN", "program": "dft", "energy_above_hull_meV_per_atom": 0, "magnetic_order": "none"}, "notes_on_the_results": {"notes": ["By Löwdin's projections, Ru's d orbitals hold 7.47 electrons, and dxy + dx²−y² − (dxz + dyz)/2 − dz² is −0.29, with z along the axis of Vzz. These counts move charge from anions to cations, so they compare only between sites with like neighbours, and to about 0.03 electron. A positive imbalance makes Vzz more positive, but uneven p orbitals, which aren't counted, often outweigh it."]}, "run_times": {"this_property": ["r²SCAN single point with electric field gradients (5 atoms, 4,000 k-points): 13 s on 16 vCPUs (Intel Xeon).", "r²SCAN single point with electric field gradients (5 atoms, 1,728 k-points): 31 s on 4 vCPUs (Intel Xeon).", "r²SCAN single point (5 atoms, 800 k-points): 25 s on 4 vCPUs (Intel Xeon).", "Together these used 7.2 vCPU-minutes."]}}